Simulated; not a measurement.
{"formula": "NdFeGe2", "space_group": "P-1", "property": "electron–phonon coupling and superconductivity", "method": {"name": "An attempt at harmonic phonons and their coupling to the electrons by linear response in r²SCAN, without spin–orbit coupling, and then at the isotropic Eliashberg equations, with an assumed μ* of 0.13, the conventional value (arXiv:cond-mat/9604124), which we take at the phonons' root mean square energy", "program": "our DFT code", "known_error": "In our tests on 39 superconductors it gave 0.3 to 5.5 times the measured transition temperature, and typically 1.3 times, on 20 its λ was typically 1.5 times the value inferred from experiment, and a few metals that hardly superconduct, or don't, got transitions of up to 12 K, but no crystal in those tests has 4f moments."}, "notes": ["The 4f moments of Nd, which would break the pairs and could remove any transition, are left out.", "The remaining notes are on the crystal's structure and ground state.", "Nd is calculated as trivalent, with its 4f electrons held in the core, so their moment and levels are left out. Its PAW file is pslibrary's, regenerated with an added f projector that was set by agreement with VASP.", "r²SCAN puts the magnetic metals Cr, Fe and Co too low in energy beside many of their compounds, so one that has been made can seem unstable, most of all where that element is among its competing phases.", "r²SCAN can give a metal moments that are too large, or that the real one lacks, and can choose the wrong order."], "caution": "Some of these results are doubtful; see the notes after them.", "structure": {"cell": {"a": 4.273, "b": 4.418, "c": 8.465, "alpha": 104.19, "beta": 90.04, "gamma": 90.24}, "sites": [["Nd", "2i", 0.2471, 0.1197, 0.2103], ["Fe", "2i", 0.2321, 0.3699, 0.622], ["Ge", "2i", 0.248, 0.445, 0.9075], ["Ge", "2i", 0.2633, 0.7961, 0.5]], "relaxed_in": "r²SCAN", "starting_structure": "a calculated one from the Materials Project"}, "values": {"electron_phonon_coupling_lambda": null, "superconducting_temperature_without_4f_moments_K": null}, "ground_state": {"method": "r²SCAN", "program": "our DFT code", "energy_above_hull_meV_per_atom": 52, "magnetic_order_without_4f_moments": "antiferromagnetic"}, "notes_on_the_results": {"notes": ["No value is given. The ground state has moments, which a run in PBEsol didn't keep, and this calculation is of the crystal without them.", "The run's numbers follow all the same. They may be far off.", "Our DFT code relaxed the crystal again in r²SCAN, where its volume is 4.3% smaller, its cell's proportions change by 3%, its atoms move by up to 0.15 Å and its space group becomes P2_1/m. Linear response gave its harmonic phonons and their coupling to the electrons, on a mesh that stands for a supercell 12 Å wide. The electrons' smearing of 0.4 eV, with which the phonons were calculated, can hide a weak charge-density wave. For the sums over the Fermi surface, the phonons and their coupling were interpolated onto a much denser mesh.", "Coupling: λ = 0.25, with 0.38 states per eV per atom at r²SCAN's Fermi level. The density of states is averaged over much less than 0.1 eV, and a mean over that range differs from it. The phonons that couple have a logarithmic mean of 16.7 meV and a root mean square of 20.1 meV, so λ⟨ω²⟩ = 101 meV². That product goes inversely as the mass of the atoms that move, so it weighs light atoms most, and compares the strength of scattering only between crystals of like masses. The highest phonon is 39.7 meV.", "Phonons under 16.4 meV give half of λ. By wavevector, the 42% of the zone that couples most strongly gives half. The three lowest of the 24 branches give 18%. By the atoms that move, Nd gives 0.08, Fe gives 0.05 and Ge gives 0.12.", "Transition: the isotropic Eliashberg equations give none down to 0.1 K with an assumed repulsion of μ* = 0.13, or even 0.10.", "The coupling makes the electrons 1 + λ = 1.25 times as heavy, and with that their heat capacity over the temperature is γ = 4.46 mJ/(mol K²) per formula unit. The bands alone give a plasma energy of E = 3.1 eV and a Fermi speed of v = 0.42 × 10⁶ m/s, in the mean over directions. With no isotropic transition, no gap, penetration depth or coherence length is given.", "With an eighth of the points on the mesh for the Fermi surface, λ comes out 1% lower. The full mesh's density of states is within 3% of the converged one. The phonons' own mesh wasn't refined. At q = (0, 0, 0.5), q = (0, 0.5, 0.5), q = (0.5, 0, 0), q = (0.5, 0, −0.5), q = (0.5, 0.5, 0) and q = (0.5, 0.5, −0.5) in the reciprocal axes of the cell that it relaxes to, in another space group, where a distortion would double the primitive cell, the phonons are merely interpolated, so an instability there could be missed.", "The remaining notes are on the crystal's structure and ground state.", "The crystal's relaxation began in space group Cmcm with 8 atoms in the primitive cell, and didn't keep that symmetry.", "Against the structure on which the magnetic orders were first compared, the lowest one's relaxation strains the crystal by up to 2.0% and shifts atoms by up to 0.27 Å."]}, "run_times": {"this_property": ["Our DFT code, r²SCAN single point (8 atoms, 60 k-points): 8 s on 4 vCPUs (Intel Xeon).", "Our DFT code, r²SCAN relaxation, 2 runs (8 atoms): 17 s (270 k-points, 7 steps) and 26 s (576 k-points, 4 steps) on 16 vCPUs (AMD EPYC).", "Our DFT code, r²SCAN DFPT electron–phonon coupling with its ground state, Boltzmann resistivity and Eliashberg equations (8 atoms, 324 k-points, 12-point q-mesh, 6,144-point fine k- and q-mesh): 30 min on 60 vCPUs (AMD EPYC).", "Together these used 30 vCPU-hours."]}}